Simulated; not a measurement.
{"material": "amorphous Si₇₀W₁₅Zr₁₅ oxide", "family": "optical oxide films and glasses", "design": {"base": "Si", "second": "W", "second_percent": 15, "third": "Zr", "third_percent": 15, "fourth": null, "fourth_percent": 0}, "nominal_atomic_percent": {"O": 68.25, "Si": 22.22, "W": 4.76, "Zr": 4.76}, "method": "One cell of this glass, which learned potentials quenched from the melt and DFT then relaxed. One cell's values scatter about the glass's. Springs kept the hot anions from pairing. So fast a quench leaves more disorder than a real glass has, and the composition may really crystallise or unmix. VASP then calculated the cells in r²SCAN+rVV10 at one k-point, without spin. A cell counts as relaxed if no force is over 0.15 eV/Å. A learned potential proposes how the ions follow a strain or a field, and directions in which it slides are pinned. That can leave one cell's modulus a fifth too high. The moduli are Voigt's averages, an upper bound. Neighbours are counted within 1.32 times the cation's usual distance to its three nearest anions, and their means are over the cations. The mean bond length averages each kind of bond's median. The formation energy is from the elements' crystals and molecules, whose runs had their own cutoff and k-meshes, with no correction. The electrons' responses are plain r²SCAN's. The spectrum is of independent electrons on a finer mesh, with the empty bands raised by HSE06's shift. Tauc's line is fitted where α is 30,000 to 200,000 per cm, and no gap is given where it ends well below the cells' lowest transitions. The index is at 633 nm, from ε∞ in a finite field, with that spectrum's dispersion.", "check_against_measurements": {"summary": "Against measurements on dense films and bulk glasses of oxides and oxynitrides, this method's mean error, and its root-mean-square error in a change, were: density 1% low and 5% (45 cases); Young's modulus 18% low and 21% (29 cases); index 1% high and 3% (34 cases); dielectric constant κ 3% low and 37% (76 cases); Tauc gap 13% low and 23% (31 cases, and 1 with no value). Over amorphous materials of all sorts, they were 1% high and 2% for 50 bond lengths, and 1% high and 13% for 53 coordination numbers. No formation energy or thermal conductivity was compared.", "properties": {"density": {"bar": "met", "least_change_taken_as_resolved": "12%"}, "Young's modulus": {"bar": "missed, with an error in a change of 21% (23% among films), against a bar of 11% and 64% for predicting no change", "least_change_taken_as_resolved": "26%"}, "refractive index": {"bar": "missed, with an error in a change of 4.1% among films, against a bar of 3.5% and 19% for predicting no change", "least_change_taken_as_resolved": "7%"}, "dielectric constant κ": {"bar": "missed, with an error in a change of 37% (45% among films), against a bar of 15% and 90% for predicting no change", "least_change_taken_as_resolved": "57%"}, "Tauc gap": {"bar": "missed, with an error in a change of 23%, against a bar of 9% and 39% for predicting no change", "least_change_taken_as_resolved": "26%"}, "mean bond length": {"bar": "missed, with an error in a change of 2.7% among films, against a bar of 2% and 22% for predicting no change", "least_change_taken_as_resolved": "4%"}, "mean coordination number": {"bar": "missed, with an error in a change of 13% (15% among films), against a bar of 10% and 69% for predicting no change", "least_change_taken_as_resolved": "17%"}}}, "atoms_in_the_cell": {"O": 67, "Si": 22, "W": 5, "Zr": 4}, "density_g_per_cm3": 3.415, "mean_coordination": 4.419, "mean_bond_length_angstrom": 1.731, "formation_energy_ev_per_atom": -2.86, "static_dielectric_constant": 6.615, "refractive_index": 1.657, "tauc_gap_ev": 4.412, "electronic_dielectric_constant": 2.67, "hse06_gap_between_levels_at_gamma_ev": 4.121, "failures": ["It gave no elastic constants. They came out unstable, which this method's noise can cause."], "structure_from_the_learned_potential": {"cubic_cell_side_angstrom": 11.35, "positions_angstrom": {"O": [[10.856, 6.61, 6.964], [1.944, 7.515, 7.869], [3.319, 5.131, 7.734], [8.87, 1.067, 9.693], [3.873, 0.781, 4.883], [5.572, 9.994, 0.429], [4.765, 9.823, 5.839], [8.61, 5.806, 8.107], [9.924, 3.012, 1.569], [10.693, 1.587, 7.795], [4.192, 5.273, 3.562], [8.603, 0.581, 1.076], [7.671, 1.379, 7.487], [2.32, 9.999, 4.929], [7.929, 4.922, 10.433], [4.49, 3.431, 5.771], [4.056, 10.124, 9.659], [1.291, 5.357, 3.456], [5.343, 7.541, 4.593], [5.247, 2.477, 3.675], [7.737, 2.303, 2.783], [6.52, 1.207, 5.242], [6.072, 1.048, 1.19], [7.623, 9.365, 1.955], [2.654, 7.762, 3.421], [0.791, 11.161, 0.373], [8.051, 9.973, 10.744], [9.13, 1.797, 5.369], [1.093, 9.845, 2.607], [11.077, 8.352, 9.359], [9.203, 8.347, 7.14], [7.778, 10.287, 8.333], [10.07, 0.933, 3.147], [9.492, 5.057, 3.355], [7.71, 6.682, 1.013], [4.4, 7.447, 7.009], [0.61, 7.916, 4.566], [2.916, 11.156, 7.206], [3.14, 5.791, 0.877], [8.632, 7.516, 3.334], [6.791, 4.124, 1.272], [2.389, 6.249, 5.646], [0.25, 9.713, 6.886], [4.081, 7.948, 11.082], [11.048, 3.133, 4.081], [4.331, 3.189, 1.385], [9.659, 3.542, 9.113], [1.217, 3.416, 1.876], [2.124, 2.414, 7.33], [6.799, 8.48, 6.592], [4.758, 1.592, 7.112], [0.793, 11.048, 9.07], [4.245, 2.919, 9.092], [8.57, 6.188, 5.559], [9.749, 8.241, 0.98], [2.638, 1.115, 10.163], [0.289, 0.818, 5.309], [11.09, 5.63, 1.338], [11.343, 1.86, 10.335], [8.276, 10.657, 5.857], [10.39, 5.9, 10.02], [3.107, 10.116, 0.885], [1.19, 8.454, 0.356], [5.555, 5.834, 11.096], [6.83, 5.636, 3.673], [5.213, 7.069, 2.016], [6.187, 0.633, 9.598]], "Si": [[5.314, 8.321, 5.991], [9.084, 1.697, 2.136], [7.607, 0.498, 8.841], [3.486, 10.803, 5.715], [8.413, 7.915, 1.796], [1.513, 9.885, 1.032], [1.091, 0.634, 10.345], [7.009, 5.399, 0.289], [9.186, 5.027, 9.434], [4.471, 6.678, 0.609], [5.03, 1.869, 5.34], [1.654, 9.021, 3.852], [3.058, 6.576, 7.061], [7.922, 0.928, 5.964], [4.147, 9.552, 11.138], [1.704, 6.683, 4.257], [8.381, 6.038, 3.964], [5.371, 6.367, 3.485], [10.135, 2.006, 9.243], [10.523, 1.65, 4.547], [9.203, 6.687, 6.917], [8.002, 9.499, 6.964]], "W": [[7.255, 10.661, 0.708], [0.228, 8.167, 7.716], [11.022, 4.194, 2.487], [3.654, 3.273, 7.471], [5.968, 2.6, 2.048]], "Zr": [[2.971, 4.407, 2.222], [0.858, 0.477, 7.207], [11.064, 7.201, 0.024], [4.2, 0.642, 8.978]]}}, "structure_relaxed_by_dft": {"cubic_cell_side_angstrom": 11.308, "positions_angstrom": {"O": [[10.827, 6.549, 6.947], [1.922, 7.512, 7.807], [3.293, 5.131, 7.749], [8.871, 1.056, 9.666], [3.873, 0.768, 4.888], [5.558, 9.901, 0.367], [4.813, 9.804, 5.862], [8.54, 5.797, 8.073], [9.874, 2.99, 1.549], [10.653, 1.57, 7.75], [4.138, 5.247, 3.528], [8.581, 0.563, 1.036], [7.647, 1.366, 7.468], [2.354, 9.909, 4.958], [7.886, 4.903, 10.399], [4.44, 3.432, 5.756], [3.992, 10.085, 9.611], [1.215, 5.322, 3.456], [5.298, 7.533, 4.559], [5.197, 2.477, 3.655], [7.702, 2.253, 2.781], [6.514, 1.243, 5.213], [6.039, 1.025, 1.168], [7.571, 9.36, 1.941], [2.599, 7.715, 3.377], [0.787, 11.167, 0.408], [8.065, 9.886, 10.684], [9.134, 1.783, 5.358], [1.086, 9.847, 2.642], [11.045, 8.367, 9.319], [9.222, 8.312, 7.096], [7.781, 10.234, 8.293], [10.036, 0.899, 3.13], [9.427, 5.024, 3.322], [7.652, 6.685, 1.004], [4.397, 7.418, 6.988], [0.594, 7.884, 4.597], [2.942, 11.112, 7.212], [3.07, 5.752, 0.874], [8.577, 7.499, 3.328], [6.79, 4.112, 1.292], [2.402, 6.209, 5.613], [0.234, 9.714, 6.841], [4.001, 7.898, 11.011], [11.018, 3.113, 4.052], [4.337, 3.181, 1.314], [9.617, 3.541, 9.057], [1.189, 3.383, 1.831], [2.132, 2.405, 7.371], [6.82, 8.406, 6.558], [4.781, 1.616, 7.112], [0.827, 11.042, 9.057], [4.272, 2.915, 9.096], [8.535, 6.149, 5.527], [9.716, 8.225, 0.99], [2.666, 1.138, 10.19], [0.351, 0.807, 5.262], [11.032, 5.607, 1.301], [0.024, 1.907, 10.286], [8.253, 10.615, 5.816], [10.333, 5.909, 9.961], [3.101, 10.087, 0.906], [1.178, 8.454, 0.382], [5.5, 5.788, 11.058], [6.77, 5.612, 3.648], [5.148, 7.058, 1.992], [6.204, 0.579, 9.62]], "Si": [[5.323, 8.282, 5.972], [9.055, 1.665, 2.113], [7.61, 0.48, 8.819], [3.507, 10.746, 5.726], [8.365, 7.913, 1.789], [1.499, 9.884, 1.064], [1.11, 0.673, 10.339], [6.966, 5.386, 0.294], [9.132, 5.021, 9.393], [4.403, 6.638, 0.594], [5.016, 1.881, 5.33], [1.636, 8.983, 3.866], [3.043, 6.562, 7.036], [7.908, 0.932, 5.938], [4.101, 9.498, 11.09], [1.673, 6.64, 4.245], [8.32, 6.014, 3.935], [5.312, 6.35, 3.456], [10.116, 2.017, 9.202], [10.516, 1.626, 4.518], [9.18, 6.637, 6.88], [8.002, 9.452, 6.921]], "W": [[7.219, 10.62, 0.644], [0.2, 8.157, 7.663], [10.967, 4.185, 2.471], [3.662, 3.285, 7.484], [5.954, 2.583, 2.036]], "Zr": [[2.951, 4.331, 2.185], [0.88, 0.48, 7.183], [11.026, 7.193, 0.012], [4.193, 0.642, 8.972]]}}, "run_times": ["melt and quench on the learned potential PET-MAD-S 1.6 (with VASP's single points, to correct its pressure), 6 runs (97 to 101 atoms): 7,277 to 13,221 s each on 4 vCPUs (AMD EPYC).", "r²SCAN+rVV10 relaxation in VASP, 6 runs (97 to 101 atoms): 426 to 642 s each on 16 vCPUs (AMD EPYC, Intel Xeon).", "r²SCAN response to a field in VASP, 4 runs (97 to 101 atoms): 2,738 to 3,176 s each on 16 vCPUs (AMD EPYC).", "r²SCAN response to a field in VASP (again, by damped steps, as the Born charges had missed their sum rule) (101 atoms): 2,439 s on 16 vCPUs (AMD EPYC).", "r²SCAN+rVV10 force constants in VASP, 4 runs (97 to 101 atoms): 573 to 925 s each on 16 vCPUs (AMD EPYC).", "r²SCAN+rVV10 elastic constants in VASP, 5 runs (97 to 101 atoms): 970 to 1,426 s each on 16 vCPUs (AMD EPYC).", "HSE06 levels in VASP, 4 runs (97 to 101 atoms): 98 to 277 s each on 16 vCPUs (AMD EPYC, Intel Xeon).", "r²SCAN optical spectrum in VASP, 4 runs (97 to 101 atoms): 560 to 825 s each on 16 vCPUs (AMD EPYC).", "r²SCAN+rVV10 elastic constants in VASP, with no result: 1,270 s on 16 vCPUs (AMD EPYC)."]}